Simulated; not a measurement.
{"formula": "CoP3O9", "space_group": "P-1", "property": "electric field gradients and quadrupole couplings", "method": {"name": "r²SCAN+U (U = 2.3 eV on Co)", "program": "dft", "known_error": "In our tests on 74 crystals, none a known magnet or with a U, 83 quadrupole couplings lay typically 10% from the measured ones, but small ones can be far off, and in four salts with nearly degenerate d orbitals Fe's Mössbauer splittings were mostly 1.6 to 3 times too large."}, "notes": ["The gradients are for atoms at rest. Vzz is the tensor's principal value of largest size. A coupling is the size of eQVzz/h, for the isotope's tabulated quadrupole moment Q (Stone, IAEA, INDC(NDS)-0833, 2021). A site's number counts its element's sites in the structure's order.", "The gradients are those of the magnetic state, whose order, uneven filling of the orbitals or slight distortion can give a site a gradient or an asymmetry that the structure's symmetry forbids. Where it makes a site's atoms differ, the largest is given. An NQR line leaves out the hyperfine field of that order, which would split it.", "The remaining notes are on the crystal's structure and ground state.", "In our tests on oxides, the gap in r²SCAN with a U missed measured ones by 0.5 eV on average, and was about as often too wide as too narrow.", "r²SCAN+U can choose the wrong magnetic order, or give one to a crystal that really has none."], "caution": "Some of these results are doubtful; see the notes after them.", "structure": {"cell": {"a": 9.432, "b": 9.37, "c": 9.439, "alpha": 109.39, "beta": 105.69, "gamma": 108.76}, "sites": [["Co", "2i", 0.087, 0.2954, 0.1955], ["Co", "2i", 0.2534, 0.7795, 0.7298], ["P", "2i", -0.0042, 0.6096, 0.35], ["P", "2i", 0.0698, 0.8183, 0.1862], ["P", "2i", 0.1868, 0.0937, 0.9336], ["P", "2i", 0.2991, 0.4462, 0.5916], ["P", "2i", 0.4146, 0.6423, 0.286], ["P", "2i", 0.4933, 0.8347, 0.0904], ["O", "2i", 0.0231, 0.6464, 0.208], ["O", "2i", 0.0304, 0.5704, 0.6916], ["O", "2i", 0.063, 0.7553, 1.0126], ["O", "2i", 0.1016, 0.1688, 0.8307], ["O", "2i", 0.1267, 0.9069, 0.8222], ["O", "2i", 0.1274, 0.7445, 0.5172], ["O", "2i", 0.1721, 0.3811, 0.6665], ["O", "2i", 0.1644, 0.1327, 0.09], ["O", "2i", 0.2126, 0.9649, 0.3263], ["O", "2i", 0.2219, 0.3327, 0.4082], ["O", "2i", 0.2556, 0.4803, 0.1916], ["O", "2i", 0.348, 0.6302, 0.6428], ["O", "2i", 0.3491, 0.7958, 0.9418], ["O", "2i", 0.3744, 0.1973, 0.9757], ["O", "2i", 0.4381, 0.6891, 0.1384], ["O", "2i", 0.4431, 0.4221, 0.6865], ["O", "2i", 0.4281, 0.9907, 0.7703], ["O", "2i", 0.4435, 0.7852, 0.431]], "relaxed_in": "r²SCAN+U (U = 2.3 eV on Co)", "starting_structure": "a calculated one from the Materials Project"}, "values": {"sites": {"Co1": {"Vzz_1e21_V_per_m2": 14.2, "asymmetry": 0.16, "Vzz_axis": "towards a neighbouring O", "isotope": "59Co", "quadrupole_coupling_size_MHz": 145, "highest_NQR_line_MHz": 30.9}, "Co2": {"Vzz_1e21_V_per_m2": 15.7, "asymmetry": 0.19, "Vzz_axis": "towards a neighbouring O", "isotope": "59Co", "quadrupole_coupling_size_MHz": 159, "highest_NQR_line_MHz": 34.0}, "P1": {"Vzz_1e21_V_per_m2": -4.07, "asymmetry": 0.96}, "P2": {"Vzz_1e21_V_per_m2": -9.49, "asymmetry": 0.35}, "P3": {"Vzz_1e21_V_per_m2": -5.61, "asymmetry": 0.47}, "P4": {"Vzz_1e21_V_per_m2": -5.47, "asymmetry": 0.84}, "P5": {"Vzz_1e21_V_per_m2": -10.2, "asymmetry": 0.37}, "P6": {"Vzz_1e21_V_per_m2": -5.47, "asymmetry": 0.87}, "O1": {"Vzz_1e21_V_per_m2": 13.3, "asymmetry": 0.45, "isotope": "17O", "quadrupole_coupling_size_MHz": 8.24, "highest_NQR_line_MHz": 2.38}, "O2": {"Vzz_1e21_V_per_m2": 8.88, "asymmetry": 0.8, "isotope": "17O", "quadrupole_coupling_size_MHz": 5.5, "highest_NQR_line_MHz": 1.5}, "O3": {"Vzz_1e21_V_per_m2": 9.81, "asymmetry": 0.37, "isotope": "17O", "quadrupole_coupling_size_MHz": 6.07, "highest_NQR_line_MHz": 1.77}, "O4": {"Vzz_1e21_V_per_m2": 12.9, "asymmetry": 0.59, "isotope": "17O", "quadrupole_coupling_size_MHz": 7.99, "highest_NQR_line_MHz": 2.26}, "O5": {"Vzz_1e21_V_per_m2": 9.12, "asymmetry": 0.79, "isotope": "17O", "quadrupole_coupling_size_MHz": 5.65, "highest_NQR_line_MHz": 1.55}, "O6": {"Vzz_1e21_V_per_m2": 9.87, "asymmetry": 0.24, "isotope": "17O", "quadrupole_coupling_size_MHz": 6.11, "highest_NQR_line_MHz": 1.81}, "O7": {"Vzz_1e21_V_per_m2": 13.2, "asymmetry": 0.5, "isotope": "17O", "quadrupole_coupling_size_MHz": 8.18, "highest_NQR_line_MHz": 2.35}, "O8": {"Vzz_1e21_V_per_m2": 9.4, "asymmetry": 0.36, "isotope": "17O", "quadrupole_coupling_size_MHz": 5.82, "highest_NQR_line_MHz": 1.7}, "O9": {"Vzz_1e21_V_per_m2": 6.43, "asymmetry": 0.07, "isotope": "17O", "quadrupole_coupling_size_MHz": 3.98, "highest_NQR_line_MHz": 1.19}, "O10": {"Vzz_1e21_V_per_m2": 10.0, "asymmetry": 0.08, "isotope": "17O", "quadrupole_coupling_size_MHz": 6.22, "highest_NQR_line_MHz": 1.86}, "O11": {"Vzz_1e21_V_per_m2": 10.7, "asymmetry": 0.4, "isotope": "17O", "quadrupole_coupling_size_MHz": 6.63, "highest_NQR_line_MHz": 1.93}, "O12": {"Vzz_1e21_V_per_m2": 9.51, "asymmetry": 0.26, "isotope": "17O", "quadrupole_coupling_size_MHz": 5.89, "highest_NQR_line_MHz": 1.74}, "O13": {"Vzz_1e21_V_per_m2": 10.6, "asymmetry": 0.08, "isotope": "17O", "quadrupole_coupling_size_MHz": 6.59, "highest_NQR_line_MHz": 1.97}, "O14": {"Vzz_1e21_V_per_m2": 14.0, "asymmetry": 0.28, "isotope": "17O", "quadrupole_coupling_size_MHz": 8.68, "highest_NQR_line_MHz": 2.56}, "O15": {"Vzz_1e21_V_per_m2": 14.8, "asymmetry": 0.19, "isotope": "17O", "quadrupole_coupling_size_MHz": 9.14, "highest_NQR_line_MHz": 2.72}, "O16": {"Vzz_1e21_V_per_m2": 15.4, "asymmetry": 0.12, "isotope": "17O", "quadrupole_coupling_size_MHz": 9.56, "highest_NQR_line_MHz": 2.86}, "O17": {"Vzz_1e21_V_per_m2": 9.23, "asymmetry": 0.28, "isotope": "17O", "quadrupole_coupling_size_MHz": 5.71, "highest_NQR_line_MHz": 1.69}, "O18": {"Vzz_1e21_V_per_m2": 6.57, "asymmetry": 0.24, "isotope": "17O", "quadrupole_coupling_size_MHz": 4.06, "highest_NQR_line_MHz": 1.21}}}, "ground_state": {"method": "r²SCAN+U", "program": "dft", "energy_above_hull_meV_per_atom": 65, "magnetic_order": "antiferromagnetic", "kind_of_order_is_decided_in_this_method": false}, "notes_on_the_results": {"notes": ["By Löwdin's projections, Co1's d orbitals hold 6.78 electrons, and dxy + dx²−y² − (dxz + dyz)/2 − dz² is +0.69, with z along the axis of Vzz; Co2's d orbitals hold 6.77 electrons, and dxy + dx²−y² − (dxz + dyz)/2 − dz² is +0.71, with z along the axis of Vzz. These counts move charge from anions to cations, so they compare only between sites with like neighbours, and to about 0.03 electron. A positive imbalance makes Vzz more positive, but uneven p orbitals, which aren't counted, often outweigh it.", "Where the asymmetry is near 1, Vzz's sign and axis say little.", "The remaining notes are on the crystal's structure and ground state.", "The crystal's relaxation moved far from the starting structure.", "The crystal lies 65 meV per atom above another structure of this formula, one from the Materials Project in space group Pbcm.", "The electrons with a U may settle in several states, and this is the lowest that a search found in this cell."]}, "run_times": {"this_property": ["r²SCAN+U single point with electric field gradients (104 atoms, 32 k-points, spin-polarised): 18 min on 16 vCPUs (Intel Xeon).", "r²SCAN+U single point (104 atoms, 32 k-points, spin-polarised): 6.5 min on 32 vCPUs (Intel Xeon).", "Together these used 8.2 vCPU-hours."]}}